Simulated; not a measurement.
{"formula": "RhAu2Zn6", "space_group": "C2/m", "property": "optical response and colour of a metal", "method": {"name": "r²SCAN", "program": "dft", "known_error": "In our tests on 21 metals, its reflectance near 633 nm missed the measured one by 4 percentage points in the median, but by 19 to 28 in copper, TiN and AuAl₂, and in an earlier test by 38 in VN."}, "notes": ["The spectrum is that of independent particles, without local fields or spin–orbit coupling. The free electrons' damping isn't calculated, but taken as 0.1 eV. The transitions between bands are smeared by 0.1 eV, and their lifetimes, which would smooth peaks and dips, are left out.", "A reflectance is a flat surface's at normal incidence, and the colour is that of its mirror reflection in daylight. They and ε are means over polarisations. The film is free-standing and has that mean ε, and the sunlight is AM1.5G. The sphere is far smaller than the wavelength, and a value for a range is a mean over photon energy.", "r²SCAN puts the filled d bands of Au too high, so any transitions from them begin too low, in a true metal by some tenths of an eV.", "The lowest plasmon is taken as the first energy at which ε₁ rises through zero with an ε₂ under 2, or under 5 if that zero is sharp. The strongest peak of energy loss can lie far higher. Over 8 eV ε₁ often grazes zero, so the plasmon can be many eV wide, and another zero could have counted. Its energy hasn't been tested against measurement."], "structure": {"cell": {"a": 9.022, "b": 3.819, "c": 8.232, "beta": 112.97}, "sites": [["Rh", "2a", 0, 0, 0], ["Au", "4i", 0.3268, 0, 0.4231], ["Zn", "4i", 0, 0, 0.672], ["Zn", "4i", 0.3315, 0, 0.099], ["Zn", "4i", 0.3464, 0, 0.7886]], "relaxed_in": "r²SCAN", "starting_structure": "a calculated one from the Alexandria database"}, "values": {"unscreened_plasma_energy_of_free_electrons_eV": 5.96, "least_unscreened_plasma_energy_over_polarisations_eV": 5.26, "polarisation_of_plasmon_and_onset": "in the direction in which the crystal conducts best", "lowest_plasmon_eV": 12.7, "interband_onset_eV": null, "reflectance_percent": {"450 nm": 60, "550 nm": 57, "633 nm": 57, "650 nm": 58}, "permittivity_at_633_nm": {"ε1": -2.3, "ε2": 20}, "interband_ε2": {"0.5 eV": 36, "0.75 eV": 38, "1 eV": 33, "1.25 eV": 31, "1.5 eV": 26, "2 eV": 20, "3 eV": 14, "5 eV": 6.5}, "plasmonic_quality_−ε1/ε2_at_633_nm": 0.12, "colour_CIELAB": {"L*": 80, "a*": 0, "b*": -2, "C*": 2}, "sunlight_absorbed_by_an_opaque_piece_percent": 35, "daylight_through_a_10_nm_film_percent": 20, "width_of_hyperbolic_range_eV": 0.0, "absorption_of_a_small_sphere_in_water_um2_per_um3": {"400 to 700 nm": 14, "700 to 1350 nm": 4.5}, "mean_interband_ε2_from_800_to_2500_nm": 33}, "ground_state": {"method": "r²SCAN", "program": "dft", "energy_above_hull_meV_per_atom": 6, "magnetic_order": "none"}, "notes_on_the_results": {"notes": ["The free electrons' plasma energy is 5.96 eV (6.5 perpendicular to the ab plane, 6.0 along b and 5.3 along a). The plasmon is given for light polarised in the direction in which the crystal conducts best. With the transitions between bands, the lowest plasmon lies at 12.70 eV, where that polarisation's ε₁ rises through zero and ε₂, with the free electrons' part, is 1.7.", "For light polarised in the direction in which the crystal conducts best, the ε₂ of the transitions between bands is already over 1 at 0.3 eV, the lowest energy that is looked at, so no onset is given. A clear window, in which it stays under 1 just above the plasmon, is looked for only where the plasmon lies under 5 eV.", "At 633 nm, by axis, ε is −6.9 + 16i perpendicular to the ab plane, −4.6 + 20i along b and 4.5 + 23i along a. Depending on the polarisation, the reflectance runs from 53 to 60%, a contrast of 7 points.", "The absorption of a small sphere of it in water has no strong, clear peak between 0.5 and 5 eV, but rises to 83 μm² per μm³ by 5 eV. The sphere's plasmon needs ε₁ near −3.5 and a small ε₂.", "From 1.64 eV to 2.32 eV, ε₁ is negative for one polarisation and positive for another, and that is the widest of several such stretches. But to count as hyperbolic it has to be larger in size than ε₂ in both, and no such range is 0.05 eV wide. Within that stretch it comes nearest at 2.00 eV, where ε is −6.1 + 16i perpendicular to the ab plane and 4.7 + 24i along a."]}, "run_times": {"this_property": ["r²SCAN single point with independent-particle optics (9 atoms, 480 k-points, 240-point k-mesh for the optics, 111 bands, k·p interpolation between the k-points): 1.9 min on 4 vCPUs (AMD EPYC)."]}}